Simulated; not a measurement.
{"material": "amorphous SiO₂/largely crystalline HfO₂ with an oxide layer of 75% Na and 25% Tb", "family": "dipole layers between amorphous silica and largely crystalline hafnia", "design": {"dopant": "Na", "codopant": "Tb", "share": 25}, "added_cations_1e14_per_cm2": {"Na": 5.44, "Tb": 1.81}, "method": "Learned potentials made this structure. NEP89 quenched the two films, and PET-MAD relaxed them, and then, with every mass set to 25 u, melted the middle of the stack at 5000 K, held it at 3200 K for 4.5 ps, cooled it to 1400 K in 9 ps and then to 100 K, and relaxed it. r²SCAN in our DFT code at 500 eV (PAW, Γ point, dipole correction) then relaxed it for up to 12 steps, towards 0.12 eV/Å. Atoms tagged 0 stayed where the potentials put them, and those tagged 2 moved as one body. The undoped stacks' and crystalline oxides' values were calculated beforehand in our DFT code, with the same PAW files. A threshold shift is the vacuum step of a blank, which is the same stack with a layer of HfO₂, less this stack's. The learned potential is poor for open 4f shells, so it melted Y in place of Tb, and only the DFT relaxation tells the two apart. There Tb is trivalent, with its 4f electrons held in the core, so their levels are left out of the gap.", "check_against_measurements": "This method missed its check: for six elements, differences between mean shifts were 0.32 V off, where 0.25 was allowed and predicting no change gives 0.44. That supports a large change's direction, and not its size. The other quantities are unchecked. No measured shift was compared for Na. No measured shift was compared for Tb.", "limits": "There is no silicon channel, gate metal or fixed charge, and the layer was put at the interface by hand. The potentials have no explicit long-range electrostatics. PET-MAD's energies favour large dipoles more than r²SCAN's do, so it probably exaggerates differences between layers. The slab's free faces can set its gap. The melt's height is fixed by an assumed volume for each oxide, which the added thickness mostly repeats.", "note": "This is one small glass. Its step scatters from glass to glass by 0.6 to 1.2 V, depending on the layer, so only the mean of many is a prediction. A state's shares are as our DFT code divides it among the atoms, and another division would give other shares.", "caution": "Some of these results are doubtful; see the notes after them.", "zero_of_the_shifts": "The blank only adds HfO₂ to HfO₂, which should shift nothing, yet its vacuum step lies 0.26 ± 0.05 V from that of the stack with no layer, for an unknown cause. So the zero of these shifts is unsure by about that much, and those from the blank were mostly more negative than the measured ones.", "threshold_shift_of_all_cells_V": {"mean": -1.317, "standard_error": 0.083, "cells": 126, "mean_from_the_stack_with_no_layer": -1.059}, "r2SCAN": {"vacuum_step_hafnia_less_silica_eV": -0.504, "slab_gap_eV": 4.001, "highest_filled_state_shares": {"Si": 0.06, "O": 0.93, "Hf": 0.0, "Na": 0.02, "Tb": 0.0}, "lowest_empty_state_shares": {"Si": 0.0, "O": 0.4, "Hf": 0.59, "Na": 0.0, "Tb": 0.0}, "threshold_shift_V": -0.762, "largest_force_left_eV_per_angstrom": 0.09, "dopants": {"Na": {"effective_coordination_number": 4.17, "oxygen_bond_angstrom": 2.39, "share_of_its_oxygens_on_Si": 0.56, "share_of_its_oxygens_on_Hf": 0.6}, "Tb": {"effective_coordination_number": 4.79, "oxygen_bond_angstrom": 2.23, "share_of_its_oxygens_on_Si": 0.6, "share_of_its_oxygens_on_Hf": 0.6}}, "Si_O_Si_bridges": 41, "oxygens_on_one_Si": 14, "O_O_bonds": 0}, "structure_from_the_learned_potentials": {"cell_angstrom": [10.5, 10.5, 28.0], "elements": "Si O Si O O O O O O Si O O Si O O O Si O O O Si O O O Si O O O O O Si O Si Si Si Si Si Si O O O O O Si Si O O O Si O O Si O Si Si O O Si O Si O O O O Si O O O O O Si O O O O Hf O O O O Hf O O Hf O Hf Hf O O O O O Hf O Hf O Hf O Hf Hf Hf O Hf O Hf O Hf O Hf O O Hf O O Hf O Hf O O O O O O Hf Hf Hf Hf O O O O Hf O O O O O O O O O Hf O O Na Na O Tb O O Na Na O O Tb Na O Na", "tags": "11010110011110111000000011111010111100011100100100101001100110111001000112222112122212121111211211121212221122211211221112111221122222221111221211111111111111", "positions_angstrom": [[6.905, 3.387, 11.83], [3.688, 9.354, 18.773], [9.562, 9.841, 6.338], [0.242, 5.816, 9.563], [8.583, 8.67, 5.73], [8.161, 3.906, 12.665], [0.655, 1.22, 11.542], [3.155, 3.699, 7.893], [9.185, 4.072, 5.633], [5.539, 5.126, 10.029], [2.342, 0.298, 9.735], [0.128, 9.757, 15.727], [7.434, 7.701, 9.564], [2.905, 9.26, 7.626], [3.861, 8.734, 9.969], [5.516, 3.692, 9.21], [2.504, 9.274, 9.217], [1.441, 1.63, 7.329], [7.373, 2.01, 5.813], [2.531, 6.176, 7.343], [7.741, 3.559, 6.264], [5.068, 5.57, 7.623], [2.299, 7.861, 5.403], [6.284, 1.317, 8.084], [0.4, 0.44, 12.962], [1.447, 2.781, 9.663], [8.981, 7.784, 10.073], [6.68, 6.258, 9.744], [4.954, 0.071, 11.666], [8.574, 0.166, 7.355], [4.843, 7.926, 13.835], [7.752, 3.458, 7.92], [5.054, 9.116, 11.004], [6.736, 2.686, 8.926], [4.517, 1.44, 12.495], [5.354, 4.819, 15.914], [7.122, 0.737, 6.828], [2.515, 6.272, 5.726], [0.587, 4.054, 7.349], [4.205, 1.366, 14.051], [5.906, 2.286, 12.422], [3.944, 5.587, 9.773], [2.121, 0.061, 5.425], [1.067, 1.28, 5.76], [0.114, 7.901, 13.141], [4.037, 5.784, 5.249], [10.129, 0.573, 5.426], [1.186, 8.392, 9.55], [3.575, 5.255, 8.177], [0.416, 9.106, 6.85], [10.137, 9.461, 12.765], [7.108, 8.424, 6.429], [0.558, 7.231, 11.731], [5.492, 5.781, 6.063], [1.964, 9.177, 6.3], [6.552, 8.826, 10.392], [5.295, 0.696, 16.903], [1.657, 3.068, 8.065], [7.347, 8.009, 7.989], [1.973, 1.563, 10.667], [9.325, 7.133, 13.779], [6.373, 9.893, 6.27], [4.881, 8.059, 12.206], [5.892, 4.668, 11.53], [0.096, 7.244, 10.124], [0.985, 2.749, 5.051], [1.237, 5.369, 5.177], [7.494, 2.693, 10.383], [6.233, 7.219, 5.797], [6.572, 4.59, 5.736], [0.334, 4.105, 5.748], [6.336, 8.041, 14.433], [2.481, 7.927, 16.482], [2.222, 7.94, 21.129], [0.459, 3.006, 22.944], [3.971, 6.826, 21.415], [5.717, 5.419, 20.93], [2.243, 3.126, 17.447], [2.468, 0.502, 16.647], [7.476, 0.199, 22.881], [2.199, 7.752, 18.463], [3.967, 3.01, 22.942], [0.466, 0.197, 22.886], [3.965, 1.575, 21.417], [9.688, 2.676, 16.552], [0.471, 6.823, 21.422], [9.236, 2.248, 18.589], [7.463, 3.009, 22.94], [3.584, 6.585, 19.332], [1.946, 5.711, 17.437], [0.504, 1.523, 19.315], [1.844, 0.075, 13.556], [9.214, 4.159, 22.517], [7.136, 1.591, 19.258], [6.022, 3.306, 18.919], [2.21, 0.163, 20.932], [9.204, 5.662, 18.77], [3.983, 4.261, 15.172], [9.343, 0.707, 15.729], [2.213, 4.158, 22.517], [2.098, 9.563, 15.251], [5.715, 2.69, 21.122], [2.473, 4.604, 19.026], [3.964, 5.45, 22.883], [0.461, 1.572, 21.415], [3.978, 8.258, 22.944], [5.4, 10.371, 18.772], [1.199, 4.917, 14.979], [5.716, 4.16, 22.511], [7.471, 8.259, 22.942], [5.722, 7.943, 21.12], [2.813, 6.078, 15.482], [8.949, 0.53, 17.695], [9.214, 5.419, 20.936], [2.17, 0.482, 18.664], [5.629, 3.533, 16.971], [9.224, 9.411, 22.513], [9.225, 7.94, 21.128], [3.894, 6.643, 13.907], [1.361, 7.819, 14.174], [9.507, 5.573, 16.722], [0.476, 8.256, 22.949], [0.144, 4.076, 18.775], [6.038, 9.628, 15.808], [0.607, 4.13, 16.695], [7.467, 1.575, 21.411], [5.724, 9.408, 22.512], [7.65, 10.431, 15.064], [7.732, 6.843, 19.288], [5.719, 0.166, 20.93], [7.462, 5.451, 22.889], [7.471, 6.826, 21.416], [3.968, 0.199, 22.885], [2.212, 2.687, 21.132], [9.22, 0.166, 20.925], [2.208, 5.414, 20.934], [0.417, 6.826, 19.277], [4.066, 1.407, 19.259], [4.247, 4.017, 19.279], [10.008, 1.372, 13.912], [0.465, 5.448, 22.894], [2.223, 9.408, 22.517], [6.716, 5.043, 15.116], [9.213, 2.693, 21.124], [9.338, 9.252, 19.109], [9.951, 7.689, 16.002], [1.059, 9.382, 18.595], [3.86, 2.187, 16.022], [3.258, 2.018, 11.564], [4.7, 6.142, 16.571], [2.891, 6.526, 11.742], [5.658, 6.973, 18.422], [7.912, 3.996, 18.758], [6.368, 8.987, 17.629], [8.646, 5.136, 14.404], [9.753, 3.95, 10.149], [4.193, 9.169, 14.729], [7.874, 9.041, 13.047]]}, "structure_after_r2SCAN": {"cell_angstrom": [10.5, 10.5, 28.0], "elements": "Si O Si O O O O O O Si O O Si O O O Si O O O Si O O O Si O O O O O Si O Si Si Si Si Si Si O O O O O Si Si O O O Si O O Si O Si Si O O Si O Si O O O O Si O O O O O Si O O O O Hf O O O O Hf O O Hf O Hf Hf O O O O O Hf O Hf O Hf O Hf Hf Hf O Hf O Hf O Hf O Hf O O Hf O O Hf O Hf O O O O O O Hf Hf Hf Hf O O O O Hf O O O O O O O O O Hf O O Na Na O Tb O O Na Na O O Tb Na O Na", "tags": "11010110011110111000000011111010111100011100100100101001100110111001000112222112122212121111211211121212221122211211221112111221122222221111221211111111111111", "positions_angstrom": [[6.804, 3.224, 11.828], [3.262, 8.73, 18.616], [9.562, 9.841, 6.338], [0.118, 5.687, 9.367], [8.583, 8.67, 5.73], [8.059, 3.699, 12.684], [0.548, 1.106, 11.506], [3.155, 3.699, 7.893], [9.185, 4.072, 5.633], [5.513, 5.05, 10.05], [2.23, 0.169, 9.729], [-0.162, 9.322, 15.502], [7.382, 7.606, 9.541], [2.905, 9.26, 7.626], [3.771, 8.573, 9.934], [5.494, 3.653, 9.189], [2.437, 9.164, 9.197], [1.441, 1.63, 7.329], [7.373, 2.01, 5.813], [2.531, 6.176, 7.343], [7.741, 3.559, 6.264], [5.068, 5.57, 7.623], [2.299, 7.861, 5.403], [6.284, 1.317, 8.084], [0.242, 0.209, 12.858], [1.443, 2.714, 9.659], [8.924, 7.69, 10.02], [6.667, 6.147, 9.718], [4.86, -0.151, 11.639], [8.574, 0.166, 7.355], [4.615, 7.473, 13.764], [7.752, 3.458, 7.92], [4.944, 8.894, 11.003], [6.732, 2.671, 8.914], [4.425, 1.213, 12.458], [4.902, 4.346, 15.808], [7.122, 0.737, 6.828], [2.515, 6.272, 5.726], [0.587, 4.054, 7.349], [4.139, 0.996, 13.998], [5.77, 2.122, 12.342], [3.93, 5.539, 9.777], [2.121, 0.061, 5.425], [1.067, 1.28, 5.76], [-0.107, 7.67, 12.958], [4.037, 5.784, 5.249], [10.129, 0.573, 5.426], [1.133, 8.244, 9.484], [3.575, 5.255, 8.177], [0.416, 9.106, 6.85], [10.013, 9.238, 12.53], [7.108, 8.424, 6.429], [0.398, 6.957, 11.59], [5.492, 5.781, 6.063], [1.964, 9.177, 6.3], [6.462, 8.648, 10.422], [4.929, 0.192, 16.794], [1.657, 3.068, 8.065], [7.347, 8.009, 7.989], [1.883, 1.444, 10.65], [9.068, 6.991, 13.6], [6.373, 9.893, 6.27], [4.719, 7.786, 12.157], [5.857, 4.562, 11.54], [0.003, 7.102, 9.993], [0.985, 2.749, 5.051], [1.237, 5.369, 5.177], [7.447, 2.61, 10.378], [6.233, 7.219, 5.797], [6.572, 4.59, 5.736], [0.334, 4.105, 5.748], [6.107, 7.515, 14.387], [2.034, 7.442, 16.319], [1.754, 7.293, 20.976], [-0.009, 2.36, 22.791], [3.503, 6.18, 21.262], [5.249, 4.773, 20.776], [1.778, 2.673, 17.188], [2.119, 0.004, 16.577], [7.007, -0.447, 22.727], [1.776, 7.167, 18.311], [3.499, 2.364, 22.789], [-0.002, -0.449, 22.733], [3.497, 0.929, 21.264], [9.283, 2.171, 16.414], [0.003, 6.177, 21.269], [8.813, 1.709, 18.416], [6.995, 2.362, 22.786], [3.125, 5.955, 19.182], [1.511, 5.221, 17.236], [0.067, 0.944, 19.151], [1.662, -0.175, 13.512], [8.746, 3.512, 22.364], [6.656, 1.009, 19.101], [5.564, 2.762, 18.834], [1.742, -0.484, 20.779], [8.742, 5.096, 18.615], [3.539, 3.808, 15.039], [9.025, 0.254, 15.552], [1.745, 3.512, 22.364], [1.829, 9.143, 15.119], [5.247, 2.044, 20.969], [2.0, 4.054, 18.831], [3.496, 4.803, 22.73], [-0.007, 0.926, 21.262], [3.51, 7.612, 22.79], [4.967, 9.812, 18.635], [0.742, 4.595, 14.792], [5.248, 3.513, 22.358], [7.003, 7.612, 22.788], [5.254, 7.296, 20.967], [2.425, 5.634, 15.287], [8.541, 0.004, 17.496], [8.746, 4.772, 20.783], [1.709, -0.152, 18.558], [5.166, 3.082, 16.883], [8.756, 8.765, 22.36], [8.757, 7.294, 20.975], [3.618, 6.227, 13.753], [1.158, 7.493, 13.952], [9.061, 5.136, 16.556], [0.008, 7.609, 22.796], [-0.3, 3.528, 18.556], [5.771, 9.199, 15.703], [0.163, 3.669, 16.458], [6.998, 0.928, 21.258], [5.256, 8.762, 22.359], [7.331, 10.013, 14.861], [7.252, 6.238, 19.146], [5.251, -0.48, 20.776], [6.994, 4.805, 22.736], [7.003, 6.179, 21.263], [3.5, -0.447, 22.732], [1.744, 2.04, 20.979], [8.752, -0.481, 20.772], [1.74, 4.768, 20.78], [-0.018, 6.206, 19.133], [3.585, 0.785, 19.122], [3.728, 3.357, 19.159], [9.779, 1.051, 13.82], [-0.003, 4.801, 22.741], [1.755, 8.762, 22.364], [6.241, 4.554, 14.983], [8.745, 2.047, 20.97], [8.812, 8.66, 18.893], [10.032, 7.169, 15.904], [0.587, 8.765, 18.418], [3.478, 1.71, 15.944], [3.17, 1.838, 11.562], [4.261, 5.682, 16.452], [2.666, 6.347, 11.643], [5.198, 6.495, 18.3], [7.469, 3.426, 18.614], [6.04, 8.498, 17.517], [8.154, 5.097, 14.358], [9.738, 3.861, 10.333], [3.953, 8.709, 14.663], [7.638, 8.745, 12.928]]}, "notes_on_the_results": {"known_limit": "Where our DFT code holds a lanthanide's 4f shell in the core, it uses pslibrary's PAW files with an added f projector. That projector was set by agreement with VASP, so a repeat in VASP isn't wholly independent. "}, "run_times": ["melt and quench of 2 cells with the learned potential PET-MAD, 64 runs (158 atoms): 2,491 to 6,196 s each on 4 vCPUs (AMD EPYC, Intel Xeon).", "r²SCAN relaxation in our DFT code, 127 runs (158 atoms): 100 to 1,220 s each on 16 vCPUs (AMD EPYC, Intel Xeon).", "HSE06 single point in our DFT code, 4 runs (158 atoms): 748 to 918 s each on 16 vCPUs (Intel Xeon)."]}